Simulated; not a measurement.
{"formula": "La3Te4Br", "space_group": "Pnma", "property": "effective masses", "method": {"name": "r²SCAN+rVV10 without spin–orbit coupling or phonons, as the bare bands' conductivity masses, averaged over each edge's carriers at 300 K", "program": "The DFT code and BoltzTraP2 26.3.1"}, "notes": ["A carrier's mass is the harmonic mean over directions.", "The distance to the next band is the least at one k-point, among the states within 0.1 eV of the edge.", "Spin–orbit coupling on its heavy atoms can change the masses markedly.", "The remaining notes are on the crystal's structure and ground state.", "The ground state's band edges weren't searched for again with spin–orbit coupling, so its gap with that may be too wide. The ground state's two gaps alone don't show whether spin–orbit coupling has inverted the bands.", "With spin–orbit coupling a gap in r²SCAN+rVV10 is usually too narrow, unless the bands are inverted, so it needn't be nearer the real one than the gap without."], "caution": "Some of these results are doubtful; see the notes after them.", "structure": {"cell": {"a": 16.434, "b": 4.393, "c": 14.335}, "sites": [["La", "4c", 0.1194, 0.25, 0.2506], ["La", "4c", 0.1323, 0.25, 0.5745], ["La", "4c", 0.3742, 0.25, 0.4104], ["Te", "4c", 0.2172, 0.25, 0.0485], ["Te", "4c", 0.2322, 0.25, 0.7777], ["Te", "4c", 0.4275, 0.25, 0.919], ["Te", "4c", 0.476, 0.25, 0.6131], ["Br", "4c", 0.4323, 0.25, 0.203]], "relaxed_in": "r²SCAN+rVV10", "starting_structure": "a calculated one from the Materials Project"}, "values": {"electron_mass_mₑ": 0.48, "electron_masses_by_direction_mₑ": {"along b": 0.32, "along a": 0.52, "along c": 0.8}, "electron_density_of_states_mass_mₑ": 0.51, "effective_density_of_conduction_states_at_300_K_per_cm3": 9.1e+18, "conduction_bottom_at": "Γ", "distance_to_the_next_conduction_band_eV": 0.25, "hole_mass_mₑ": 0.7, "hole_masses_by_direction_mₑ": {"along a": 0.37, "along c": 0.91, "along b": 2.1}, "hole_density_of_states_mass_mₑ": 0.88, "effective_density_of_valence_states_at_300_K_per_cm3": 2.1e+19, "valence_top_at": "Γ", "distance_to_the_next_valence_band_eV": 0.05}, "ground_state": {"method": "r²SCAN+rVV10", "program": "dft", "energy_above_hull_meV_per_atom": 0, "magnetic_order": "none"}, "notes_on_the_results": {"notes": ["Spin–orbit coupling may invert these bands, which would make these masses false.", "The remaining notes are on the crystal's structure and ground state.", "In r²SCAN+rVV10, a gap as narrow as this crystal's is often half the real one, or less."], "on_the_method": {"known_error": "Spin–orbit coupling takes much of this crystal's gap, so these masses can be far off, which our tests don't cover."}}, "run_times": {"this_property": ["r²SCAN+rVV10 single point with band energies, 6 runs (32 atoms, 24 k-points): from 29 s (bands at 20 k-points) to 4.7 min (bands at 320 k-points) on 16 vCPUs (AMD EPYC), summing to 15 min.", "BoltzTraP2, band interpolation and Boltzmann transport (32 atoms, 8 bands, 495 irreducible k-points): 7 s on 4 vCPUs (AMD EPYC).", "Together these used 4.1 vCPU-hours."]}}